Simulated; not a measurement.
{"formula": "Zr2Ni3RhSi4", "space_group": "P-4m2", "property": "relaxed structure and formation energy", "method": {"name": "r²SCAN", "program": "dft", "known_error": "On magnetic metals in our tests, it missed measured formation enthalpies by 0.08 eV per atom and volumes by 2% on average. Its competing phases and elements may have used any of our builds. Put on one zero, their energies agreed within 0.13 meV per atom in nine of ten, but about one magnetic run in fifty ended in another state."}, "notes": ["A learned potential took the relaxation's first steps, and DFT finished it. No distortion of lower symmetry was looked for, except any that an order of spins or orbitals brings, so the crystal may be unstable against one.", "The hull is built from a list of measured and predicted phases of these elements, in the same method. Most of those were relaxed by a learned potential and then loosely by DFT, which in a few left the potential's cell as it was.", "In our tests the cohesive energies of 22 transition metals missed by 0.4 eV per atom on average, and a compound carries its elements' errors in proportion.", "The states at the Fermi level are averaged over about 0.1 eV.", "A label such as Ni1 counts that element's sites, in the structure's order.", "Our list of phases has no other structure of this formula, so none was compared."], "caution": "Some of these results are doubtful; see the notes after them.", "values": {"formation_energy_eV_per_atom": -0.886, "energy_above_hull_meV_per_atom": 10, "cohesive_energy_eV_per_atom": 5.83, "band_gap_eV": 0.0, "states_at_fermi_level_per_eV_per_atom": 0.26, "unenhanced_sommerfeld_coefficient_mJ_per_K2_per_mol_of_atoms": 0.62, "density_g_per_cm3": 6.85, "volume_Å3_per_atom": 13.91, "magnetic_order": "antiferromagnetic", "kind_of_order_is_decided_in_this_method": true, "net_moment_μB_per_formula_unit": 0.0, "dimensions_of_bonding": 3, "is_polar": false, "nearest_neighbours_Å": {"Ni–Si": 2.21, "Rh–Si": 2.34, "Zr–Ni": 2.94}, "neighbours": {"Zr": "6 Ni (4 at 2.94 and 2 at 3.11 Å), 8 Si (4 at 2.94 and 4 at 2.96 Å) and 2 Rh at 3.11 Å", "Ni1": "4 Si at 2.34 Å, 4 Rh at 2.72 Å and 4 Zr at 3.11 Å [distorted cuboctahedron]", "Ni2": "5 Si (1 at 2.21 and 4 at 2.24 Å) and 4 Zr at 2.94 Å", "Rh": "4 Si at 2.34 Å, 4 Ni at 2.72 Å and 4 Zr at 3.11 Å [distorted cuboctahedron]", "Si1 and Si2": "4 Ni at 2.24 Å, 4 Si at 2.72 Å and 4 Zr at 2.96 Å", "Si3": "3 Ni (1 at 2.21 and 2 at 2.34 Å), 2 Rh at 2.34 Å and 4 Zr at 2.94 Å"}, "shortest_distances_of_other_pairs_Å": {"Ni–Ni": 3.56, "Zr–Zr": 3.85, "Rh–Rh": 3.85}, "lowest_mixture_of_other_formulas": [{"formula": "ZrNi2Si2", "space_group": "I4/mmm", "share_of_atoms": 0.75, "formation_energy_eV_per_atom": -0.844, "structure_is_from": "the Materials Project"}, {"formula": "ZrRh2Si2", "space_group": "I4/mmm", "share_of_atoms": 0.25, "formation_energy_eV_per_atom": -1.053, "structure_is_by_analogy": true}], "energy_above_that_mixture_meV_per_atom": 10}, "structure": {"cell": {"a": 3.849, "c": 9.388}, "sites": [["Zr", "2g", 0, 0.5, 0.2601], ["Ni", "1a", 0, 0, 0], ["Ni", "2g", 0, 0.5, 0.6225], ["Rh", "1b", 0.5, 0.5, 0], ["Si", "1c", 0.5, 0.5, 0.5], ["Si", "1d", 0, 0, 0.5], ["Si", "2g", 0, 0.5, 0.8581]], "relaxed_in": "r²SCAN", "before_relaxation": {"source": "a calculated one from the Alexandria database", "space_group": "P-4m2", "cell": {"a": 3.877, "c": 9.466}, "sites": [["Zr", "2g", 0, 0.5, 0.2598], ["Ni", "1a", 0, 0, 0], ["Ni", "2g", 0, 0.5, 0.6224], ["Rh", "1b", 0.5, 0.5, 0], ["Si", "1c", 0.5, 0.5, 0.5], ["Si", "1d", 0, 0, 0.5], ["Si", "2g", 0, 0.5, 0.8572]]}}, "notes_on_the_results": {"notes": ["The formation energy is relative to ω-Zr (lower in r²SCAN than its usual form), ferromagnetic fcc Ni, fcc Rh and diamond Si.", "Only some starts reach its moments, and DFT often gives such a metal moments that the real one lacks, so this one's may not be real.", "It has no gap, as the valence and conduction bands overlap, by at least 0.58 eV."]}, "run_times": {"relaxation_and_ground_state": ["The learned potential PET-OMat, first guess at the structure, which DFT may not use (10 atoms): 9 s on 4 vCPUs (AMD EPYC).", "r²SCAN single point, 10 runs: from 10 s (10 atoms, 256 k-points, light settings) to 72 s (20 atoms, 128 k-points, spin-polarised, light settings) on 4 vCPUs (AMD EPYC), summing to 4.7 min.", "r²SCAN single point, 3 runs (20 atoms, spin-polarised): from 11 s (128 k-points, light settings) to 32 s (400 k-points) on 16 vCPUs (AMD EPYC), summing to 59 s.", "r²SCAN relaxation, 3 runs (spin-polarised): from 20 s (10 atoms, 256 k-points, 6 steps) to 34 s (20 atoms, 147 k-points, 5 steps) on 16 vCPUs (AMD EPYC), summing to 80 s.", "r²SCAN single point with band energies, 4 runs (20 atoms, 400 k-points, spin-polarised): from 39 s (bands at 15 k-points) to 2.2 min (bands at 285 k-points) on 16 vCPUs (AMD EPYC), summing to 4.7 min.", "Together these used 2.2 vCPU-hours."]}}